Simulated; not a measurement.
{"formula": "Zr6Ni20P13", "space_group": "P-6", "property": "orbital make-up of the electronic states", "method": {"name": "r²SCAN, with Löwdin's projections of the states", "program": "our DFT code", "known_error": "In our tests on 61 crystals, our DFT code and VASP agreed within 0.05 eV on a centre and 1 point on a share nine times in ten, but another choice of orbitals often changes a share by 10 to 60% of itself, and typically moves a centre by 0.1 eV, or by 0.3 for an early metal's d and 0.7 for a metal's p."}, "notes": ["Our DFT code projects the states on free atoms' orbitals, made orthogonal by Löwdin's method, and our own script averages over energy, so counts and shares are approximate.", "A shell's centre is the mean energy of the middle 80% of its filled states, over all its element's atoms, and its marks are the means around their 10% and 90% points. Its count includes its share of the bonds, so a formally empty shell has one too.", "Energies are from the Fermi level, and states are counted down to −12 eV, or −17 for Zr 4d and P 3p. A shell may have gaps between its marks, so its centre is a mean and needn't be a level. Weight in a distant band can pull a mark far out, and the centre too.", "Densities of states are of both spins, and are converged to about 5%, except beside narrow peaks and in dips. Those at the Fermi level are averaged over about 0.1 eV, so beside a steep edge they take in its tail.", "The rest of the states lies in shells that aren't named, such as most elements' outer s, or in no orbital, as between the atoms. Most metals' empty p shells aren't projected on, so their neighbours' counts and shares take in part of that weight."], "structure": {"cell": {"a": 12.396, "c": 3.623}, "sites": [["Zr", "3j", 0.14, 0.5246, 0], ["Zr", "3k", 0.1926, 0.1421, 0.5], ["Ni", "1a", 0, 0, 0], ["Ni", "1d", "1/3", "2/3", 0.5], ["Ni", "3j", 0.1053, 0.7515, 0], ["Ni", "3j", 0.3428, 0.0891, 0], ["Ni", "3j", 0.562, 0.1349, 0], ["Ni", "3k", 0.0811, 0.3123, 0.5], ["Ni", "3k", 0.4155, 0.4051, 0.5], ["Ni", "3k", 0.5078, 0.2554, 0.5], ["P", "1e", "2/3", "1/3", 0], ["P", "3j", 0.0528, 0.1938, 0], ["P", "3j", 0.38, 0.2808, 0], ["P", "3k", 0.1933, 0.72, 0.5], ["P", "3k", 0.4344, 0.0489, 0.5]], "relaxed_in": "r²SCAN", "starting_structure": "a measured one from the Crystallography Open Database"}, "values": {"filled_shells": {"Zr 4d": {"electrons_per_atom": 3.3, "centre_eV": -3.14, "lower_mark_eV": -8.4, "upper_mark_eV": -0.6}, "Ni 3d": {"electrons_per_atom": 8.8, "centre_eV": -2.64, "lower_mark_eV": -4.8, "upper_mark_eV": -1.0}, "P 3p": {"electrons_per_atom": 3.8, "centre_eV": -5.55, "lower_mark_eV": -7.5, "upper_mark_eV": -2.1}}, "states_at_the_fermi_level_per_eV_per_atom": 0.46, "mean_states_per_eV_per_atom_in_ranges_from_the_fermi_level": {"−1.5 to 0 eV": 0.69, "−0.3 to 0 eV": 0.46, "0 to 0.3 eV": 0.35, "0 to 1.5 eV": 0.36}, "shares_at_the_fermi_level_percent": {"Ni 3d": 57, "Zr 4d": 21, "P 3p": 17, "the rest": 6}, "states_at_the_fermi_level_per_eV_per_atom_of_its_element": {"Zr 4d": 0.63, "Ni 3d": 0.51, "P 3p": 0.23}}, "ground_state": {"method": "r²SCAN", "program": "our DFT code", "energy_above_hull_meV_per_atom": 0, "magnetic_order": "none"}, "notes_on_the_results": {"notes": ["Within 1.5 eV of the Fermi level the density of states, per eV and atom and averaged over about 0.1 eV, is highest (1.11) at −0.95 eV. Within 1.5 eV of the Fermi level it is lowest (0.27) at +0.30 eV."]}, "run_times": {"this_property": ["Our DFT code, r²SCAN single point with density of states (39 atoms, 160 k-points, 648-point k-mesh for the density of states): 6.3 min on 16 vCPUs (AMD EPYC)."]}}